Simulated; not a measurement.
{"formula": "Y4MgAl3", "space_group": "P4/mmm", "property": "Bader charges", "method": {"name": "r²SCAN, with Bader's analysis of the density", "program": "our DFT code", "known_error": "In our tests on over 100 crystals, our DFT code's and VASP's mean charges of an element differed by 0.01 e in the median, and by about 0.3 e at most, in perchlorates, where our DFT code's match a calculation with all the electrons."}, "notes": ["Sites are numbered by element in the order of the structure's list, and are given only where an element's atoms differ by 0.05 e or more.", "A Bader charge is not an oxidation state: in a salt it's usually smaller, and in an alloy it also counts how the atoms share the space.", "Our own script averages the atoms' charges, and gives any maximum of the density on a bond between two like atoms of a non-metal or metalloid to those atoms.", "Electrons between the atoms, as in an electride, count as an atom's unless the density has a maximum there."], "structure": {"cell": {"a": 5.144, "c": 7.298}, "sites": [["Y", "4i", 0, 0.5, 0.2544], ["Mg", "1a", 0, 0, 0], ["Al", "1b", 0, 0, 0.5], ["Al", "1c", 0.5, 0.5, 0], ["Al", "1d", 0.5, 0.5, 0.5]], "relaxed_in": "r²SCAN", "starting_structure": "a calculated one from the Alexandria database"}, "values": {"mean_charges_e": {"Y": 1.28, "Mg": 0.56, "Al": -1.9}, "charges_of_unlike_sites_e": {"Al1": -1.91, "Al2": -2.36, "Al3": -1.42}, "mean_basin_volumes_Å3": {"Y": 18.8, "Mg": 14.8, "Al": 34.4}}, "ground_state": {"method": "r²SCAN", "program": "our DFT code", "energy_above_hull_meV_per_atom": 17, "magnetic_order": "none"}, "run_times": {"this_property": ["Our DFT code, r²SCAN single point with Bader charges (8 atoms, 490 k-points): 19 s on 4 vCPUs (AMD EPYC)."]}}